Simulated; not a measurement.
{"formula": "SrCa3Sn4O12", "space_group": "Pm", "property": "infrared spectrum", "method": {"name": "r²SCAN, from the harmonic vibrations at Γ and the Born charges", "program": "dft", "known_error": "In our tests of r²SCAN on 200 measured infrared and Raman lines of 41 crystals, half of the frequencies were within 1.6% and nine in ten within 7%, soft ones worst, but no intensity was compared with a measurement."}, "notes": ["By symmetry, the optical modes are 32A′ + 25A″, seen in both Raman and infrared spectra.", "Only a few kinds of bond are examined in naming a mode's motion, so it may also stretch others.", "The lines are at their harmonic, transverse frequencies. Stability away from Γ wasn't calculated. Intensities are areas, averaged over directions and for a mole of the formula as it's written. A relative one has the largest as 100. Brackets give the direction of the field that is absorbed. Only the main shares of the kinetic energy are given.", "The values leave out spin–orbit coupling.", "The remaining notes are on the crystal's structure and ground state.", "The gap in r²SCAN is typically 20 to 30% too narrow, by our tests."], "structure": {"cell": {"a": 5.567, "b": 7.949, "c": 5.7, "beta": 90.04}, "sites": [["Sr", "1a", -0.0007, 0, 0.0026], ["Ca", "1a", 0.474, 0, 0.4919], ["Ca", "1b", 0.5001, 0.5, 0.5897], ["Ca", "1b", 0.9777, 0.5, 0.0977], ["Sn", "2c", 0.4888, 0.2528, 0.0423], ["Sn", "2c", 0.9898, 0.252, 0.5448], ["O", "1a", 0.5668, 0, 0.0809], ["O", "1a", 0.8897, 0, 0.561], ["O", "1b", 0.0889, 0.5, 0.5109], ["O", "1b", 0.3877, 0.5, 1.0008], ["O", "2c", 0.1962, 0.2086, 0.2527], ["O", "2c", 0.2927, 0.1997, 0.7427], ["O", "2c", 0.6938, 0.305, 0.3367], ["O", "2c", 0.7903, 0.3024, 0.8414]], "relaxed_in": "r²SCAN", "starting_structure": "a calculated one from the Materials Project"}, "values": {"infrared_active_lines": 57, "strongest_line_cm-1": 295, "its_intensity_km_per_mol": 2132, "total_intensity_km_per_mol": 14816, "highest_polar_longitudinal_frequency_cm-1": 734, "lines": [{"frequency_cm-1": 103, "symmetry": "A″ (∥ b)", "relative_intensity": 0, "raman_active": true, "kinetic_energy": "Sn 50%, O 27%"}, {"frequency_cm-1": 115, "symmetry": "A″ (∥ b)", "relative_intensity": 14, "raman_active": true, "kinetic_energy": "Sn 58%, O 35%"}, {"frequency_cm-1": 126, "symmetry": "A′ (⊥ b)", "relative_intensity": 2, "raman_active": true, "kinetic_energy": "Sr 63%, Sn 21%"}, {"frequency_cm-1": 134, "symmetry": "A′ (⊥ b)", "relative_intensity": 3, "raman_active": true, "kinetic_energy": "Ca 32%, Sn 31%, Sr 27%"}, {"frequency_cm-1": 142, "symmetry": "A′ (⊥ b)", "relative_intensity": 3, "raman_active": true, "kinetic_energy": "O 74%, Ca 22%"}, {"frequency_cm-1": 153, "symmetry": "A″ (∥ b)", "relative_intensity": 0, "raman_active": true, "kinetic_energy": "Sn 57%, Sr 22%, Ca 18%"}, {"frequency_cm-1": 155, "symmetry": "A″ (∥ b)", "relative_intensity": 20, "raman_active": true, "kinetic_energy": "Sn 35%, Sr 25%, O 21%"}, {"frequency_cm-1": 156, "symmetry": "A″ (∥ b)", "relative_intensity": 8, "raman_active": true, "kinetic_energy": "Sn 58%, Ca 26%"}, {"frequency_cm-1": 163, "symmetry": "A′ (⊥ b)", "relative_intensity": 0, "raman_active": true, "kinetic_energy": "Ca 53%, Sn 25%"}, {"frequency_cm-1": 166, "symmetry": "A″ (∥ b)", "relative_intensity": 1, "raman_active": true, "kinetic_energy": "Ca 53%, O 24%, Sr 16%"}, {"frequency_cm-1": 168, "symmetry": "A′ (⊥ b)", "relative_intensity": 6, "raman_active": true, "kinetic_energy": "Ca 52%, Sr 28%"}, {"frequency_cm-1": 173, "symmetry": "A″ (∥ b)", "relative_intensity": 0, "raman_active": true, "kinetic_energy": "O 69%, Ca 27%"}, {"frequency_cm-1": 184, "symmetry": "A′ (⊥ b)", "relative_intensity": 18, "raman_active": true, "kinetic_energy": "Ca 56%, O 27%"}, {"frequency_cm-1": 201, "symmetry": "A′ (⊥ b)", "relative_intensity": 8, "raman_active": true, "kinetic_energy": "Ca 52%, O 20%, Sn 15%"}, {"frequency_cm-1": 206, "symmetry": "A′ (⊥ b)", "relative_intensity": 10, "raman_active": true, "kinetic_energy": "O 42%, Sn 33%, Ca 24%"}, {"frequency_cm-1": 211, "symmetry": "A″ (∥ b)", "relative_intensity": 3, "raman_active": true, "kinetic_energy": "Ca 52%, O 38%"}, {"frequency_cm-1": 213, "symmetry": "A′ (⊥ b)", "relative_intensity": 0, "raman_active": true, "kinetic_energy": "Sn 40%, O 30%, Ca 30%"}, {"frequency_cm-1": 216, "symmetry": "A″ (∥ b)", "relative_intensity": 0, "raman_active": true, "kinetic_energy": "O 77%"}, {"frequency_cm-1": 228, "symmetry": "A′ (⊥ b)", "relative_intensity": 0, "raman_active": true, "kinetic_energy": "Ca 49%, O 35%"}, {"frequency_cm-1": 239, "symmetry": "A″ (∥ b)", "relative_intensity": 36, "raman_active": true, "kinetic_energy": "Sn 64%, O 32%"}, {"frequency_cm-1": 241, "symmetry": "A′ (⊥ b)", "relative_intensity": 36, "raman_active": true, "kinetic_energy": "Sn 56%, O 40%"}, {"frequency_cm-1": 249, "symmetry": "A′ (⊥ b)", "relative_intensity": 0, "raman_active": true, "kinetic_energy": "Ca 59%, O 33%"}, {"frequency_cm-1": 258, "symmetry": "A′ (⊥ b)", "relative_intensity": 6, "raman_active": true, "kinetic_energy": "O 48%, Sn 30%, Ca 21%"}, {"frequency_cm-1": 261, "symmetry": "A″ (∥ b)", "relative_intensity": 1, "raman_active": true, "kinetic_energy": "Sn 80%, O 16%"}, {"frequency_cm-1": 267, "symmetry": "A′ (⊥ b)", "relative_intensity": 5, "raman_active": true, "kinetic_energy": "O 75%, Sn 19%"}, {"frequency_cm-1": 269, "symmetry": "A″ (∥ b)", "relative_intensity": 0, "raman_active": true, "kinetic_energy": "Sn 63%, O 22%"}, {"frequency_cm-1": 274, "symmetry": "A′ (⊥ b)", "relative_intensity": 3, "raman_active": true, "kinetic_energy": "O 92%"}, {"frequency_cm-1": 287, "symmetry": "A′ (⊥ b)", "relative_intensity": 0, "raman_active": true, "kinetic_energy": "O 51%, Ca 27%, Sn 20%"}, {"frequency_cm-1": 295, "symmetry": "A′ (⊥ b)", "relative_intensity": 100, "raman_active": true, "kinetic_energy": "O 61%, Sn 28%"}, {"frequency_cm-1": 295, "symmetry": "A″ (∥ b)", "relative_intensity": 0, "raman_active": true, "kinetic_energy": "O 79%, Ca 18%"}, {"frequency_cm-1": 308, "symmetry": "A′ (⊥ b)", "relative_intensity": 11, "raman_active": true, "kinetic_energy": "Sn 38%, Ca 35%, O 24%"}, {"frequency_cm-1": 337, "symmetry": "A″ (∥ b)", "relative_intensity": 7, "raman_active": true, "kinetic_energy": "O 83%"}, {"frequency_cm-1": 340, "symmetry": "A′ (⊥ b)", "relative_intensity": 0, "raman_active": true, "kinetic_energy": "O 92%"}, {"frequency_cm-1": 345, "symmetry": "A′ (⊥ b)", "relative_intensity": 9, "raman_active": true, "kinetic_energy": "O 88%"}, {"frequency_cm-1": 356, "symmetry": "A″ (∥ b)", "relative_intensity": 6, "raman_active": true, "kinetic_energy": "O 82%"}, {"frequency_cm-1": 361, "symmetry": "A′ (⊥ b)", "relative_intensity": 20, "raman_active": true, "kinetic_energy": "O 66%, Sn 27%"}, {"frequency_cm-1": 366, "symmetry": "A″ (∥ b)", "relative_intensity": 61, "raman_active": true, "kinetic_energy": "O 82%, Sn 16%"}, {"frequency_cm-1": 378, "symmetry": "A′ (⊥ b)", "relative_intensity": 78, "raman_active": true, "kinetic_energy": "O 79%, Sn 18%"}, {"frequency_cm-1": 403, "symmetry": "A′ (⊥ b)", "relative_intensity": 0, "raman_active": true, "kinetic_energy": "O 94%"}, {"frequency_cm-1": 413, "symmetry": "A′ (⊥ b)", "relative_intensity": 2, "raman_active": true, "kinetic_energy": "O 86%"}, {"frequency_cm-1": 417, "symmetry": "A′ (⊥ b)", "relative_intensity": 0, "raman_active": true, "kinetic_energy": "O 94%"}, {"frequency_cm-1": 428, "symmetry": "A″ (∥ b)", "relative_intensity": 0, "raman_active": true, "kinetic_energy": "O 100%"}, {"frequency_cm-1": 432, "symmetry": "A′ (⊥ b)", "relative_intensity": 0, "raman_active": true, "kinetic_energy": "O 99%"}, {"frequency_cm-1": 463, "symmetry": "A′ (⊥ b)", "relative_intensity": 0, "raman_active": true, "kinetic_energy": "O 99%"}, {"frequency_cm-1": 482, "symmetry": "A′ (⊥ b)", "relative_intensity": 10, "raman_active": true, "kinetic_energy": "O 83%, Sn 15%"}, {"frequency_cm-1": 492, "symmetry": "A″ (∥ b)", "relative_intensity": 0, "raman_active": true, "kinetic_energy": "O 100%", "motion": "stretches Sn–O"}, {"frequency_cm-1": 498, "symmetry": "A″ (∥ b)", "relative_intensity": 0, "raman_active": true, "kinetic_energy": "O 100%", "motion": "stretches Sn–O"}, {"frequency_cm-1": 505, "symmetry": "A′ (⊥ b)", "relative_intensity": 0, "raman_active": true, "kinetic_energy": "O 100%", "motion": "stretches Sn–O"}, {"frequency_cm-1": 603, "symmetry": "A″ (∥ b)", "relative_intensity": 2, "raman_active": true, "kinetic_energy": "O 95%", "motion": "stretches Sn–O"}, {"frequency_cm-1": 610, "symmetry": "A″ (∥ b)", "relative_intensity": 13, "raman_active": true, "kinetic_energy": "O 95%", "motion": "stretches Sn–O"}, {"frequency_cm-1": 613, "symmetry": "A′ (⊥ b)", "relative_intensity": 75, "raman_active": true, "kinetic_energy": "O 95%", "motion": "stretches Sn–O"}, {"frequency_cm-1": 621, "symmetry": "A″ (∥ b)", "relative_intensity": 47, "raman_active": true, "kinetic_energy": "O 95%", "motion": "stretches Sn–O"}, {"frequency_cm-1": 630, "symmetry": "A″ (∥ b)", "relative_intensity": 3, "raman_active": true, "kinetic_energy": "O 95%", "motion": "stretches Sn–O"}, {"frequency_cm-1": 640, "symmetry": "A′ (⊥ b)", "relative_intensity": 61, "raman_active": true, "kinetic_energy": "O 96%", "motion": "stretches Sn–O"}, {"frequency_cm-1": 688, "symmetry": "A″ (∥ b)", "relative_intensity": 4, "raman_active": true, "kinetic_energy": "O 97%", "motion": "stretches Sn–O"}, {"frequency_cm-1": 714, "symmetry": "A′ (⊥ b)", "relative_intensity": 1, "raman_active": true, "kinetic_energy": "O 100%", "motion": "stretches Sn–O"}, {"frequency_cm-1": 731, "symmetry": "A″ (∥ b)", "relative_intensity": 0, "raman_active": true, "kinetic_energy": "O 100%", "motion": "stretches Sn–O"}]}, "ground_state": {"method": "r²SCAN", "program": "dft", "energy_above_hull_meV_per_atom": 8, "magnetic_order": "none"}, "notes_on_the_results": {"notes": ["The Born charges, as means over directions and each element's atoms, are 2.45 for Sr, 2.44 for Ca, 4.24 for Sn and −2.23 for O. A line's dipole needn't follow from the mean Born charges, since their principal values run from −3.02 to −1.70 for O."]}, "run_times": {"this_property": ["r²SCAN DFPT Γ-point phonons, permittivity and Born charges with their ground state (20 atoms, 36 k-points, further k-points of its own for the field's response): 70 s on 16 vCPUs (Intel Xeon)."]}}